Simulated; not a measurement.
{"formula": "TiOBr", "space_group": "Pmmn", "property": "a U for most anions' p and metals' d shells, and the gap", "method": {"name": "ACBN0, starting from the crystal as relaxed in r²SCAN+U+rVV10 (U = 1.4 eV on Ti)", "program": "Octopus 16.4", "run_in": "PBEsol+U by ACBN0", "as_run": ["Octopus calculated a U, less its J, for each shell below, from its own orbitals and occupations by ACBN0, self-consistently in PBEsol, starting from the ground state's magnetic order, without spin–orbit coupling and with no atom moved."], "in_general": "ACBN0 gives most anions' p shells and most metals' filled or filling d shells a U, from their Hartree–Fock energy, self-consistently in PBEsol without spin–orbit coupling. Its orbitals aren't orthogonalised, which can change gaps by 1 eV. A magnet starts from its ground state's order, and its orbitals' states aren't searched. On 67 crystals, four magnetic, our tests missed measured gaps by 0.5 eV on average, and by up to 2.4. Our own scripts read the gaps from them."}, "notes": ["Octopus calculated a U, less its J, for each shell below, from its own orbitals and occupations by ACBN0, self-consistently in PBEsol, starting from the ground state's magnetic order, without spin–orbit coupling and with no atom moved.", "The band edges were sought on the k-mesh, and at the ground state's own edges and nearest valleys.", "These electrons may settle in several states, and Octopus can't search for the lowest, so the gap may be that of a higher one."], "structure": {"origin_choice": 2, "cell": {"a": 3.522, "b": 3.777, "c": 8.505}, "sites": [["Ti", "2a", 0.25, 0.25, 0.1106], ["O", "2b", 0.25, 0.75, 0.0495], ["Br", "2b", 0.25, 0.75, 0.6706]], "relaxed_in": "r²SCAN+U+rVV10 (U = 1.4 eV on Ti)", "starting_structure": "a measured one from the Crystallography Open Database"}, "values": {"band_gap_by_ACBN0_in_eV": null, "mean_U_of_the_most_electronegative_anion's_p_shell_by_ACBN0_in_eV": null}, "notes_on_the_results": {"notes": ["Warning: ACBN0 is not settled, since it ends in a metal. Octopus can't search the states of a magnet's orbitals, and a lower one may have a gap. So the values below may be far off, and don't count as results.", "Hubbard U: Ti 3d 0.69, Br 4p 3.77 and O 2p 6.35 eV. No other shell gets one. A state counts towards a U by its share on that shell, so the U is smaller, often by half, where the shell's band mixes with another.", "Band gap: those U's give none. In plain PBEsol, on the same structure, there is no gap.", "Moments in those shells, with the ground state's in atomic spheres after them: Ti 3d 0.89 (0.68) μB."]}, "run_times": {"this_calculation": ["Octopus, PBEsol ACBN0 self-consistent DFT+U ground state with a second run without U (12 atoms, 16 k-points, 22×42×50 real-space grid, spin-polarised): 47 min on 16 vCPUs (AMD EPYC)."]}}